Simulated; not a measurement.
{"title": "First ligand exchange, on amorphous Ta₂O₅ with 4.7 OH per nm²: Ta(NMe₂)₅ binds at O–H and loses NMe₂ as HNMe₂", "sort": "first ligand exchange", "process": "Steps of this sort occur in a precursor's half-cycle of atomic layer deposition. These molecules and this surface are one of many combinations that were calculated for comparison, and need not be a working process.", "equation": "O–H* + Ta(NMe₂)₅ → O–Ta(NMe₂)₄* + HNMe₂", "notation": "A star marks what is bound to the surface. NMe₂ is dimethylamido.", "surface": "amorphous Ta₂O₅ with 4.7 OH per nm²", "molecules": ["Ta(NMe₂)₅, pentakis(dimethylamido)tantalum (PDMAT)", "HNMe₂, dimethylamine"], "series": [{"series": "on several surfaces: Ta(NMe₂)₅ binds at X–H and loses NMe₂ as HNMe₂", "what_changes": "the surface", "here": "amorphous Ta₂O₅ with 4.7 OH per nm²"}, {"series": "on amorphous Ta₂O₅ with 4.7 OH per nm²: TaL₅ binds at O–H and loses L as HL", "what_changes": "the ligand L", "here": "NMe₂"}, {"series": "on amorphous Ta₂O₅ with 4.7 OH per nm²: Ta(NMe₂)₅ loses one NMe₂ after another, the first as it arrives from the gas", "what_changes": "the number of ligands already lost", "here": 0}], "method": {"slab": "The slab was cut from a glass that the learned potential PET-MAD-S 1.6 quenched from the melt, and that r²SCAN+rVV10 relaxed to zero stress. Its lower part is held, and carries three split water molecules. That potential placed the water, and annealed the slab, and r²SCAN+rVV10 then chose among several forms. This is one patch of 1.3 nm² of one glass, whose sites differ from each other and from other patches'. For this record DFT relaxed all but the 49 held atoms of the slab's 102 (Ta₂₄H₁₂O₆₆), in a periodic cell of 11.13 by 11.42 Å at 92° (1.27 nm²) that is 32.5 Å high.", "dft": "Plane-wave PAW DFT in our DFT code, with a cutoff of 540 eV (around which the plane waves fade out), the Γ point alone, Gaussian smearing of 0.01 eV and a dipole correction. Each gas is one molecule in a box, at the same cutoff. Structures were converged on r²SCAN+rVV10's own forces, to 0.03 eV/Å unless a doubt says otherwise, by our optimiser, in which a learned potential only chooses the next point. Each energy is then a single point with a search for lower electronic states, magnetic ones included. The values in HSE06-D3(BJ), rev-vdW-DF2, RPBE and ωB97M-V are such single points on r²SCAN+rVV10's structures, and not those methods' own minima or saddles. RPBE has no dispersion term, so can put a state that dispersion binds, as it does a large adsorbed molecule, far too high.", "search": "Paths were searched with the potential PET-MAD (PET-MAD-S 1.6, learned from r²SCAN without spin), with D3(BJ) added. From 32 choices of reacting atoms it relaxed 277 poses with the bonds half made, tried to climb from 35 of them to saddles, and drove the bonds from 20 other starts, and found 31 paths, repeats included. The choices were of these sorts: at an OH bonded to one Ta, with that group's own hydrogen; at an OH bonded to two Ta, with that group's own hydrogen; at an OH bonded to one Ta, with the proton of a neighbour, an OH bonded to one Ta; at an OH bonded to one Ta, with the proton of a neighbour, an OH bonded to two Ta; at an OH bonded to two Ta, with the proton of a neighbour, an OH bonded to one Ta; at an OH bonded to two Ta, with that group's own hydrogen, from a start that also touches an O atom bonded to two Ta; at an OH bonded to two Ta, with that group's own hydrogen, from a start that also touches an OH bonded to one Ta; at an OH bonded to one Ta, with that group's own hydrogen, from a start that also touches an OH bonded to two Ta; and 1 more. A second learned potential made 186 further searches for saddles and relaxed 200 poses of the adsorbed gas. One of the lowest paths was then tried in DFT. A lower path, or another reaction altogether, may exist. Any barrier between the gas and the path's start wasn't searched for in DFT.", "zero_point_terms": "They are harmonic, from the vibrations of 17 atoms at and around the reacting bonds, with all the others held. Each is for r²SCAN+rVV10's own states, and needn't suit a method whose value is between others. None is given for a value whose free molecule isn't wholly among those atoms."}, "known_errors": ["This sort of step missed our check against measurements. Against 4 measured apparent activation energies, of silanes with silica's OH and of water with Al–CH₃, with zero-point terms added, r²SCAN+rVV10 was off by 0.27 eV on average (31% of their mean size), and too low in 2. On the same structures the error was 0.26 eV (30%) in HSE06-D3(BJ), 0.28 eV (33%) in rev-vdW-DF2, 0.48 eV (56%) in RPBE. Of 5 differences over 0.3 eV between those cases, r²SCAN+rVV10 had the right sign in 3, and was off by 0.45 eV (55%) on average. One reference was measured in supercritical CO₂, and one is our slope through two measured rates. No barrier of a metal precursor, or on a nitride, was checked. As a rough test of energies, one molecule's ligand exchanges in r²SCAN+rVV10 released this share of a whole cycle's measured heat, which includes the film's condensation: 72% for Al₂O₃.", "In 97 random steps of this kind, searched with one potential, a second search with twice the tries found a path more than 0.1 eV lower, or one with no barrier, in 16, where barriers averaged 0.9 eV. Three slower ones hadn't ended, and neither search can find a mechanism that wasn't among its routes.", "On our structures, mostly of non-metals, VASP's single points repeated 133 of r²SCAN+rVV10's barriers to 0.008 eV on average (1% of their mean size), and 159 reaction energies to 0.012 eV (1%). A finer k-mesh moved such values by under 0.01 eV on average (under 1%), and by 0.17 eV at most.", "Energies are electronic ones, extrapolated to no smearing, with no zero-point, thermal or entropy terms and no spin–orbit coupling. They hold for this slab and coverage, and the slab's size wasn't varied for this case."], "reacting_bonds": {"site_and_mechanism": "at an OH bonded to one Ta, with that group's own hydrogen", "bonds_to_form": ["H99–N105", "Ta103–O82"], "bonds_to_break": ["O82–H99"], "bonds_free_to_break_or_stay": ["Ta103–N105"]}, "outcome": "No barrier was found along this path. DFT followed it downhill to the reacted state. It starts 0.41 eV below the reactants apart, with the gas's nearest atom 2.3 Å from one of the surface's. The gas can also stay whole, as the adsorbed complex, and the barrier from that is unknown. The path's largest rise is from the path's end to the products apart.", "values": [{"quantity": "barrier from the path's start to its end", "definition": "No saddle was found, in r²SCAN+rVV10. The other methods didn't test that.", "eV": {"r²SCAN+rVV10": 0.0}}, {"quantity": "largest rise", "definition": "Each method's own largest rise from one state to a later one, between the reactants and the products, among the states that it calculated, but for the adsorbed complex. In r²SCAN+rVV10 it's from the path's end to the products apart.", "eV": {"r²SCAN+rVV10": 1.02, "HSE06-D3(BJ)": 0.86, "rev-vdW-DF2": 0.86, "RPBE": 0.0, "ωB97M-V": 1.05}, "agreement": "The slab's 4 methods with dispersion span 0.19 eV, or 19% of r²SCAN+rVV10's value.", "zero_point_term_to_add_eV": {"r²SCAN+rVV10": -0.1}}, {"quantity": "adsorption energy", "definition": "The energy of the adsorbed complex less that of the reactants apart. It's negative where the gas binds, before it reacts. Only places near the reacting sites were searched.", "eV": {"r²SCAN+rVV10": -1.31, "HSE06-D3(BJ)": -1.5, "rev-vdW-DF2": -1.09, "RPBE": 0.72, "ωB97M-V": -1.3}, "agreement": "The slab's 4 methods with dispersion agree on the sign, and span 0.41 eV, or 31% of r²SCAN+rVV10's value. RPBE, without dispersion, has the opposite sign to r²SCAN+rVV10."}, {"quantity": "reaction energy", "definition": "The energy of the products apart less that of the reactants apart. It's negative where the step releases energy. The surface after was relaxed from this path's end, and may not be in its lowest form.", "eV": {"r²SCAN+rVV10": -1.75, "HSE06-D3(BJ)": -1.98, "rev-vdW-DF2": -1.56, "RPBE": -1.03, "ωB97M-V": -1.81}, "agreement": "The slab's 4 methods with dispersion agree on the sign, and span 0.42 eV, or 24% of r²SCAN+rVV10's value. RPBE, without dispersion, has the same sign as r²SCAN+rVV10."}, {"quantity": "reaction energy to the lowest product found", "definition": "The same equation's energy, to the lowest product of a separate search over sites and conformers, which a learned potential proposed and DFT relaxed. No path to that product was calculated. This case's series take this value. Its route or site, before it relaxed: at an OH bonded to two Ta, with that group's own hydrogen. In it O79 is bonded to Ta62, Ta103 and Ta77; Ta103 is bonded to N132, N123, N141, O79, N105 and O94. It's the lower of the two in r²SCAN+rVV10, but in RPBE the product of the plain reaction energy lies lower.", "eV": {"r²SCAN+rVV10": -1.96, "HSE06-D3(BJ)": -2.16, "rev-vdW-DF2": -1.67, "RPBE": -0.03, "ωB97M-V": -2.06}, "agreement": "The slab's 4 methods with dispersion agree on the sign, and span 0.49 eV, or 25% of r²SCAN+rVV10's value."}, {"quantity": "reaction energy before anything leaves", "definition": "The energy of the path's end less that of the reactants apart.", "eV": {"r²SCAN+rVV10": -2.76, "HSE06-D3(BJ)": -2.84, "rev-vdW-DF2": -2.43, "RPBE": -0.87, "ωB97M-V": -2.86}, "agreement": "The slab's 4 methods with dispersion agree on the sign, and span 0.43 eV, or 16% of r²SCAN+rVV10's value. RPBE, without dispersion, has the same sign as r²SCAN+rVV10."}, {"quantity": "desorption energy of what leaves", "definition": "The energy of the products apart less that of the path's end. It includes the surface's relaxation afterwards, and no barrier to it was searched for.", "eV": {"r²SCAN+rVV10": 1.02, "HSE06-D3(BJ)": 0.86, "rev-vdW-DF2": 0.86, "RPBE": -0.16, "ωB97M-V": 1.05}, "agreement": "The slab's 4 methods with dispersion agree on the sign, and span 0.19 eV, or 19% of r²SCAN+rVV10's value. RPBE, without dispersion, has the opposite sign to r²SCAN+rVV10.", "zero_point_term_to_add_eV": {"r²SCAN+rVV10": -0.1}}], "states": {"about": "All of these are r²SCAN+rVV10's, unless a key names another method. An atom's number is its place in the cell, and a bonded neighbour is any atom within about 1.3 times the sum of the covalent radii, which at a saddle can be a mere contact. Energies count from the surface before the step, with any arriving gas far away. Stiff vibrations are the harmonic ones above 1300 cm⁻¹, of the atoms around the reacting bonds alone. A slab's gap and edges are those of the whole thin slab at its k-points, surface states and underside included, so they aren't the material's own. Where a molecule has no bound empty level, its LUMO is a state of its box. The dipole is the whole cell's, and is positive where its positive end is on top.", "in_order": [{"state": "the surface before the step", "is": "a minimum", "lengths_Å": {"O82–H99": 0.96}, "stiff_vibrations_per_cm": [3861], "bonded_neighbours_Å": {"O82": "H99 0.96, Ta72 1.89", "H99": "O82 0.96"}, "bader_charges_e": {"O82": -1.19, "H99": 0.62}, "gap_eV": {"r²SCAN+rVV10": 3.77, "HSE06-D3(BJ)": 4.87}, "band_edges_from_the_vacuum_eV": {"r²SCAN+rVV10": {"highest_filled": -6.63, "lowest_empty": -2.87}, "HSE06-D3(BJ)": {"highest_filled": -7.41, "lowest_empty": -2.54}}, "dipole_e_Å": 0.37}, {"state": "the arriving gas", "is": "a molecule of TaC₁₀H₃₀N₅", "lengths_Å": {"Ta103–N105": 2.03}, "bonded_neighbours_Å": {"Ta103": "N132 1.98, N141 2.03, N105 2.03, N114 2.04, N123 2.04", "N105": "C106 1.44, C104 1.45, Ta103 2.03"}, "bader_charges_e": {"Ta103": 2.64, "N105": -1.22}, "homo_lumo_gap_eV": {"r²SCAN+rVV10": 3.62, "HSE06-D3(BJ)": 4.46}}, {"state": "the adsorbed complex", "is": "a minimum off the path, the lowest that was found with the gas whole, which may lie at another site", "energy_eV": -1.31, "lengths_Å": {"Ta103–N105": 1.96, "N123–H95": 1.78, "N141–H96": 1.84}, "bonded_neighbours_Å": {"H95": "O94 1.00", "H96": "O79 1.00", "Ta103": "N105 1.96, N132 1.99, N114 2.03, N141 2.04, N123 2.16", "N105": "C104 1.45, C106 1.45, Ta103 1.96", "N123": "C122 1.45, C124 1.46, Ta103 2.16", "N141": "C140 1.46, C142 1.47, Ta103 2.04"}, "bader_charges_e": {"H95": 0.61, "H96": 0.61, "Ta103": 2.63, "N105": -1.23, "N123": -1.22, "N141": -1.23, "sum over the atoms from the gas": 0.14}, "gap_eV": {"r²SCAN+rVV10": 2.31, "HSE06-D3(BJ)": 3.22}, "dipole_e_Å": 0.79}, {"state": "the path's start", "is": "no minimum, but the point from which DFT's free relaxation began, as the potential's search placed it", "energy_eV": -0.41, "lengths_Å": {"H99–N105": 3.11, "Ta103–O82": 4.18, "O82–H99": 0.96, "Ta103–N105": 2.03}}, {"state": "the path's end", "is": "a minimum", "energy_eV": -2.76, "lengths_Å": {"H99–N105": 1.02, "Ta103–O82": 2.09, "O82–H99": 2.49, "Ta103–N105": 2.43}, "bonded_neighbours_Å": {"O82": "Ta72 1.80, Ta103 2.09", "H99": "N105 1.02", "Ta103": "N141 2.00, N132 2.02, N123 2.04, N114 2.05, N105 2.43, O82 2.09", "N105": "H99 1.02, C104 1.47, C106 1.48, Ta103 2.43"}, "bader_charges_e": {"O82": -1.18, "H99": 0.4, "Ta103": 2.74, "N105": -1.09}, "gap_eV": {"r²SCAN+rVV10": 2.06, "HSE06-D3(BJ)": 2.95}, "dipole_e_Å": 0.76}, {"state": "the surface after the step", "is": "a minimum", "lengths_Å": {"Ta103–O82": 2.05}, "bonded_neighbours_Å": {"O82": "Ta72 1.82, Ta103 2.05", "Ta103": "N141 1.95, N132 2.01, N123 2.01, N114 2.02, O82 2.05"}, "bader_charges_e": {"O82": -1.19, "Ta103": 2.68}, "gap_eV": {"r²SCAN+rVV10": 2.45, "HSE06-D3(BJ)": 3.38}, "band_edges_from_the_vacuum_eV": {"r²SCAN+rVV10": {"highest_filled": -4.8, "lowest_empty": -2.35}, "HSE06-D3(BJ)": {"highest_filled": -5.41, "lowest_empty": -2.04}}, "dipole_e_Å": 0.74}, {"state": "the leaving gas", "is": "a molecule of C₂H₇N", "lengths_Å": {"H99–N105": 1.01}, "bonded_neighbours_Å": {"H99": "N105 1.01", "N105": "H99 1.01, C106 1.45, C104 1.45"}, "bader_charges_e": {"H99": 0.34, "N105": -1.03}, "homo_lumo_gap_eV": {"r²SCAN+rVV10": 5.15, "HSE06-D3(BJ)": 5.6}}]}, "structures": {"about": "Positions in Å of the reacting groups and the atoms that hold them, with the vacuum along +z. The slab is periodic in its plane, so two bonded atoms may be printed a cell apart. The minima and saddles are r²SCAN+rVV10's.", "the path's start": "Ta72 8.02 3.80 15.89; O82 8.55 4.23 17.65; H99 8.47 3.69 18.45; Ta103 9.06 4.71 21.77; C104 7.38 2.21 22.12; N105 7.50 3.46 21.40; C106 6.44 3.59 20.43; H107 7.37 1.34 21.44; H108 8.22 2.07 22.81; H109 6.45 2.18 22.70; H110 6.50 4.55 19.91; H111 5.45 3.52 20.90; H112 6.47 2.79 19.67; C113 11.66 3.22 21.40; N114 10.24 3.17 21.12; C115 9.96 2.05 20.25; H116 11.99 2.30 21.92; H117 11.91 4.07 22.03; H118 12.26 3.30 20.48; H119 8.90 2.01 19.99; H120 10.23 1.10 20.72; H121 10.54 2.12 19.31; C122 7.68 7.31 20.57; N123 7.73 6.24 21.55; C124 6.48 6.20 22.30; H125 8.57 7.30 19.95; H126 7.59 8.29 21.06; H127 6.80 7.20 19.91; H128 6.34 7.14 22.86; H129 6.48 5.37 23.01; H130 5.61 6.08 21.64; C131 10.02 3.64 24.46; N132 9.39 4.72 23.73; C133 9.05 5.81 24.62; H134 10.30 2.82 23.80; H135 9.35 3.24 25.24; H136 10.93 3.99 24.97; H137 9.94 6.22 25.10; H138 8.55 6.61 24.08; H139 8.37 5.47 25.42; C140 10.74 7.21 21.53; N141 10.41 5.95 20.91; C142 11.05 5.83 19.62; H143 10.22 7.33 22.49; H144 11.82 7.28 21.73; H145 10.48 8.08 20.90; H146 10.70 6.59 18.91; H147 12.14 5.96 19.70; H148 10.85 4.85 19.18", "the path's end": "Ta72 8.00 3.80 15.85; O82 8.45 4.17 17.56; H99 7.20 2.35 18.72; Ta103 8.66 4.60 19.59; C104 6.50 2.21 20.59; N105 6.82 3.02 19.40; C106 5.57 3.52 18.80; H107 5.70 1.50 20.37; H108 7.38 1.67 20.91; H109 6.18 2.88 21.40; H110 5.79 4.19 17.96; H111 5.01 4.07 19.55; H112 4.96 2.69 18.43; C113 11.00 2.89 20.48; N114 9.81 2.91 19.65; C115 9.77 1.71 18.84; H116 11.02 2.03 21.15; H117 11.07 3.80 21.08; H118 11.91 2.83 19.85; H119 8.91 1.69 18.16; H120 9.73 0.80 19.46; H121 10.67 1.63 18.21; C122 7.20 6.94 18.24; N123 7.28 6.10 19.42; C124 6.14 6.37 20.28; H125 8.06 6.78 17.59; H126 7.18 8.01 18.53; H127 6.29 6.75 17.67; H128 6.20 7.39 20.69; H129 6.11 5.67 21.12; H130 5.19 6.31 19.73; C131 8.71 3.62 22.57; N132 8.58 4.70 21.61; C133 8.54 5.97 22.33; H134 8.87 2.67 22.06; H135 7.82 3.54 23.21; H136 9.57 3.80 23.24; H137 9.47 6.12 22.89; H138 8.40 6.80 21.66; H139 7.72 5.98 23.07; C140 10.24 7.26 19.36; N141 10.15 5.83 19.11; C142 11.25 5.42 18.25; H143 9.38 7.61 19.92; H144 11.15 7.51 19.91; H145 10.28 7.81 18.41; H146 11.21 5.94 17.29; H147 12.22 5.65 18.71; H148 11.20 4.34 18.06"}, "run_times": ["search for the step's paths with the learned potential PET-MAD and D3(BJ) (148 atoms): 9,755 s on 16 vCPUs (AMD EPYC).", "first guesses at the step's saddles with the learned potential PET-MAD and D3(BJ) (148 atoms): 1,173 s on 16 vCPUs (AMD EPYC).", "searches for saddles and their ends with a learned potential, and not DFT, 3 runs (148 atoms): 37 to 411 s each on one shared H100.", "turning groups about their bonds, with no energies: 4 s on 4 vCPUs (AMD EPYC).", "relaxations with a learned potential, and not DFT, 2 runs (138 to 148 atoms): 36 to 51 s each on one shared H100.", "checks of the proposed structures with the learned potential PET-MAD and D3(BJ), 2 runs (148 atoms): 204 to 700 s each on 8 vCPUs (Intel Xeon).", "r²SCAN+rVV10 relaxation in our DFT code, with the learned potential PET-MAD choosing the steps, 11 runs (102 to 148 atoms): 83 to 536 s each on 16 vCPUs (AMD EPYC, Intel Xeon).", "r²SCAN+rVV10 single point in our DFT code, with a search for lower electronic states, 13 runs (102 to 148 atoms): 117 to 413 s each on 16 vCPUs (AMD EPYC, Intel Xeon, Intel Xeon 6975P-C).", "r²SCAN+rVV10 relaxation of a molecule in our DFT code, with the learned potential PET-MAD choosing the steps (46 atoms): 52 s on 16 vCPUs (AMD EPYC).", "r²SCAN+rVV10 single point of a molecule in our DFT code, with a search for lower electronic states (46 atoms): 48 s on 16 vCPUs (AMD EPYC).", "r²SCAN+rVV10 search for saddles and their ends in our DFT code, with the learned potential PET-MAD choosing the steps (148 atoms): 2,804 s on 16 vCPUs (Intel Xeon).", "search for the lowest product with the learned potential PET-MAD and D3(BJ) (148 atoms): 1,293 s on 16 vCPUs (AMD EPYC).", "r²SCAN+rVV10 relaxation of a molecule in our DFT code, with the learned potential PET-MAD choosing the steps, 2 runs (10 atoms): 23 to 26 s each on 8 vCPUs (AMD EPYC).", "r²SCAN+rVV10 single point of a molecule in our DFT code, with a search for lower electronic states, 2 runs (10 atoms): 19 to 25 s each on 8 vCPUs (AMD EPYC).", "rev-vdW-DF2 single point in our DFT code, with a search for lower electronic states, 2 runs (102 to 138 atoms): 88 to 154 s each on 16 vCPUs (Intel Xeon, Intel Xeon 6975P-C).", "RPBE single point in our DFT code, with a search for lower electronic states, 2 runs (102 to 138 atoms): 87 to 130 s each on 16 vCPUs (Intel Xeon).", "HSE06-D3(BJ) single point in our DFT code, with a search for lower electronic states, 2 runs (102 to 138 atoms): 782 to 922 s each on 16 vCPUs (Intel Xeon).", "ωB97M-V single point in our DFT code, with a search for lower electronic states, 2 runs (102 to 138 atoms): 2,367 to 4,722 s each on 16 vCPUs (Intel Xeon).", "rev-vdW-DF2 single point of a molecule in our DFT code, with a search for lower electronic states (46 atoms): 31 s on 16 vCPUs (AMD EPYC).", "RPBE single point of a molecule in our DFT code, with a search for lower electronic states (46 atoms): 21 s on 16 vCPUs (AMD EPYC).", "HSE06-D3(BJ) single point of a molecule in our DFT code, with a search for lower electronic states (46 atoms): 11 s on one H200.", "ωB97M-V single point of a molecule in our DFT code, with a search for lower electronic states (46 atoms): 20 s on one H200.", "rev-vdW-DF2 single point of a molecule in our DFT code, with a search for lower electronic states (10 atoms): 18 s on 8 vCPUs (AMD EPYC).", "RPBE single point of a molecule in our DFT code, with a search for lower electronic states (10 atoms): 11 s on 8 vCPUs (AMD EPYC).", "HSE06-D3(BJ) single point of a molecule in our DFT code, with a search for lower electronic states (10 atoms): 30 s on 8 vCPUs (AMD EPYC).", "ωB97M-V single point of a molecule in our DFT code, with a search for lower electronic states (10 atoms): 56 s on 8 vCPUs (AMD EPYC).", "rev-vdW-DF2 single points on 3 structures in our DFT code, with a search for lower electronic states (148 atoms): 225 s on 16 vCPUs (AMD EPYC).", "RPBE single points on 3 structures in our DFT code, with a search for lower electronic states (148 atoms): 177 s on 16 vCPUs (AMD EPYC).", "HSE06-D3(BJ) single points on 3 structures in our DFT code, with a search for lower electronic states (148 atoms): 3,393 s on 16 vCPUs (Intel Xeon).", "ωB97M-V single points on 3 structures in our DFT code, with a search for lower electronic states (148 atoms): 6,225 s on 16 vCPUs (AMD EPYC).", "r²SCAN+rVV10 force constants by finite differences in our DFT code, 5 runs (46 to 148 atoms): 281 to 2,631 s each on 16 vCPUs (AMD EPYC, Intel Xeon).", "r²SCAN+rVV10 force constants by finite differences in our DFT code (10 atoms): 183 s on 8 vCPUs (AMD EPYC)."]}